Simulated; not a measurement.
{"formula": "NdPd2Si", "space_group": "Pnma", "property": "optical response and colour of a metal", "method": {"name": "r²SCAN", "program": "our DFT code", "known_error": "In our tests on 21 metals, its reflectance near 633 nm missed the measured one by 4 percentage points in the median, but by 19 to 28 in copper, TiN and AuAl₂, and in an earlier test by 38 in VN."}, "notes": ["The spectrum is that of independent particles, without local fields or spin–orbit coupling. The free electrons' damping isn't calculated, but taken as 0.1 eV. The transitions between bands are smeared by 0.1 eV, and their lifetimes, which would smooth peaks and dips, are left out.", "A reflectance is a flat surface's at normal incidence, and the colour is that of its mirror reflection in daylight. They and ε are means over polarisations. The film is free-standing and has that mean ε, and the sunlight is AM1.5G. The sphere is far smaller than the wavelength, and a value for a range is a mean over photon energy.", "The 4f electrons of Nd are held in the core, so every transition from or to them is missing.", "The lowest plasmon is taken as the first energy at which ε₁ rises through zero with an ε₂ under 2, or under 5 if that zero is sharp. The strongest peak of energy loss can lie far higher. Over 8 eV ε₁ often grazes zero, so the plasmon can be many eV wide, and another zero could have counted. Its energy hasn't been tested against measurement.", "The remaining notes are on the crystal's structure and ground state.", "Nd is calculated as trivalent, with its 4f electrons held in the core, so their moment and levels are left out. Its PAW file is pslibrary's, regenerated with an added f projector that was set by agreement with VASP."], "values": {"unscreened_plasma_energy_of_free_electrons_eV": 2.36, "least_unscreened_plasma_energy_over_polarisations_eV": 1.7, "polarisation_of_plasmon_and_onset": "along b", "lowest_plasmon_eV": 14.0, "interband_onset_eV": null, "reflectance_percent": {"450 nm": 44, "550 nm": 54, "633 nm": 54, "650 nm": 55}, "permittivity_at_633_nm": {"ε1": -0.43, "ε2": 21}, "interband_ε2": {"0.5 eV": 46, "0.75 eV": 36, "1 eV": 32, "1.25 eV": 26, "1.5 eV": 27, "2 eV": 20, "3 eV": 12, "5 eV": 7.8}, "plasmonic_quality_−ε1/ε2_at_633_nm": 0.02, "colour_CIELAB": {"L*": 78, "a*": -2, "b*": 8, "C*": 8}, "sunlight_absorbed_by_an_opaque_piece_percent": 46, "daylight_through_a_10_nm_film_percent": 25, "width_of_hyperbolic_range_eV": 0.0, "absorption_of_a_small_sphere_in_water_um2_per_um3": {"400 to 700 nm": 17, "700 to 1350 nm": 4.6}, "mean_interband_ε2_from_800_to_2500_nm": 32}, "structure": {"cell": {"a": 7.555, "b": 6.904, "c": 5.676}, "sites": [["Nd", "4c", 0.0311, 0.25, 0.1459], ["Pd", "8d", 0.1736, 0.0524, 0.5928], ["Si", "4c", 0.3745, 0.25, 0.8513]], "relaxed_in": "r²SCAN", "starting_structure": "a calculated one from the Materials Project"}, "ground_state": {"method": "r²SCAN", "program": "our DFT code", "energy_above_hull_meV_per_atom": 0, "magnetic_order_without_4f_moments": "none"}, "notes_on_the_results": {"notes": ["The free electrons' plasma energy is 2.36 eV (2.6 along a, 2.7 along b and 1.7 along c). The plasmon is given for light polarised along b, where the crystal conducts best. That polarisation's ε₁ first rises through zero at 0.47 eV, but with an ε₂ of 53 that is too damped to count as a plasmon. The lowest zero that is sharp, or has little loss, is the plasmon at 14.00 eV.", "For light polarised along b, the ε₂ of the transitions between bands is already over 1 at 0.3 eV, the lowest energy that is looked at, so no onset is given. A clear window, in which it stays under 1 just above the plasmon, is looked for only where the plasmon lies under 5 eV.", "At 633 nm, by axis, ε is −4.7 + 25i along a, 1.6 + 19i along b and 1.8 + 19i along c. Depending on the polarisation, it reflects 61% along a, 51% along b and 51% along c, a contrast of 10 points.", "The absorption of a small sphere of it in water has no strong, clear peak between 0.5 and 5 eV, but rises to 59 μm² per μm³ by 5 eV. The sphere's plasmon needs ε₁ near −3.5 and a small ε₂.", "From 5.20 eV to 6.49 eV, ε₁ is negative for one polarisation and positive for another, and that is the widest of several such stretches. But to count as hyperbolic it has to be larger in size than ε₂ in both, and no such range is 0.05 eV wide. Within that stretch it comes nearest at 5.40 eV, where ε is −1.2 + 7.4i along a, 1.1 + 5.4i along b and −0.15 + 7.2i along c."]}, "run_times": {"this_property": ["Our DFT code, r²SCAN single point with independent-particle optics (16 atoms, 192 k-points, 147 empty bands): 88 min on 16 vCPUs (AMD EPYC)."]}}